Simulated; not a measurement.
{"formula": "ZrPtAl2", "space_group": "Cmcm", "property": "Bader charges", "method": {"name": "r²SCAN, with Bader's analysis of the density", "program": "our DFT code", "known_error": "In our tests on over 100 crystals, our DFT code's and VASP's mean charges of an element differed by 0.01 e in the median, and by about 0.3 e at most, in perchlorates, where our DFT code's match a calculation with all the electrons."}, "notes": ["A Bader charge is not an oxidation state: in a salt it's usually smaller, and in an alloy it also counts how the atoms share the space.", "Our own script averages the atoms' charges, and gives any maximum of the density on a bond between two like atoms of a non-metal or metalloid to those atoms.", "Electrons between the atoms, as in an electride, count as an atom's unless the density has a maximum there.", "The values leave out spin–orbit coupling."], "values": {"mean_charges_e": {"Zr": 1.5, "Pt": -3.85, "Al": 1.17}, "mean_basin_volumes_Å3": {"Zr": 15.2, "Pt": 32.5, "Al": 10.3}}, "structure": {"cell": {"a": 4.212, "b": 9.878, "c": 6.575}, "sites": [["Zr", "4c", 0, 0.0721, 0.25], ["Pt", "4c", 0, 0.7913, 0.25], ["Al", "8f", 0, 0.3666, 0.0497]], "relaxed_in": "r²SCAN", "starting_structure": "a calculated one from the Open Quantum Materials Database"}, "ground_state": {"method": "r²SCAN", "program": "our DFT code", "energy_above_hull_meV_per_atom": 30, "magnetic_order": "none"}, "run_times": {"this_property": ["Our DFT code, r²SCAN single point with Bader charges (8 atoms, 648 k-points): 27 s on 4 vCPUs (AMD EPYC)."]}}